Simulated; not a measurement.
{"material": "P6₃/mmc Ho(10-11) on Im-3m Ta(110)", "family": "joints between two conductors", "design": {"substrate": "Ta", "film": "Ho", "fit": 1}, "method": "One abrupt interface between two stoichiometric slabs in vacuum, at 0 K, with the film strained to the substrate. Indices are on the axes of each space group's standard setting. Each crystal was relaxed beforehand in r²SCAN+rVV10 in VASP. The learned potential PET-MAD ranked its faces and endings, and with D3 chose the arrangement, and but for magnetic metals and some other magnets set the film's thinning and inner displacements and each slab's far face, which DFT holds as they are. r²SCAN+rVV10 in our DFT code (PAW, 480 eV, dipole correction) relaxed up to 6 Å on each side of the interface, and the same atoms of each slab alone, for up to three pairs of endings. The values are those of the pair with the highest work of separation less the cost of its two cuts, which is the potential's less what the bare slabs gain in DFT.", "check_against_measurements": {"summary": "The works were compared with published values for 30 pairs. The 6 pairs of solid elements, whose values rest on estimated surface energies, were 0.27 J/m² off (root mean square), but the 24 of a metal on a carbide, nitride or boride, mostly measured as liquid drops and then raised by 28% (the median by which the solid metals' calculated surface energies exceed their liquids' measured surface tensions), were 1.3 J/m² too high on average, and their differences hardly beat predicting none (1.15 against 1.26 J/m²). The work functions of 41 faces, nearly all of elements, were 0.31 eV off, and 0.11 eV too low on average. Works between other compounds, and the distance, are unchecked. About a fifth of the library was added after this comparison: most of its magnets, ordered alloys and semimetals, every crystal of over 24 atoms, and those with Pr, Nd or a noble gas.", "properties": {"work of separation": {"bar": "missed, with an error in a change of 1.18 J/m², against a bar of 0.45 and 1.44 for predicting no change", "least_change_taken_as_resolved": "1.45 J/m²"}, "contact potential": {"bar": "missed, with an error in a change of 0.41 eV, against a bar of 0.30 and 0.82 for predicting no change", "least_change_taken_as_resolved": "0.45 eV"}}}, "known_limit": "Where our DFT code holds a lanthanide's 4f shell in the core, it uses pslibrary's PAW files with an added f projector. That projector was set by agreement with VASP, so a repeat in VASP isn't wholly independent.", "warnings": ["The 4f electrons of Ho are held in the core, as for a trivalent atom, by pslibrary's PAW files with an added f projector that was set by agreement with VASP.", "Nothing tests how far the two crystals would react in time, or whether this interface could be grown. Other faces, endings or oxygen contents can give very different values."], "substrate": {"formula": "Ta", "space_group": "Im-3m", "lattice_lengths_A": [3.294, 3.294, 3.294], "face": "(110)", "cells_in_the_ending": 1, "outer_planes_before_relaxing": "Ta, Ta at 2.3 Å", "bare_work_function_eV": 4.97}, "film": {"formula": "Ho", "space_group": "P6_3/mmc", "lattice_lengths_A": [3.595, 3.595, 5.544], "face": "(10-11)", "cells_in_the_ending": 1, "outer_planes_before_relaxing": "Ho, Ho at 0.5 Å, Ho at 2.7 Å", "note": "The lattice lengths are the unstrained crystal's, and the bare levels the strained film's.", "bare_work_function_eV": 3.29}, "fit": "2 cells of Ho(10-11) on 6 of Ta(110), with [2-1-1-3] along [001], in 46.0 Å² and 50 atoms; the film is strained by +2.7% and −1.9% in the plane and −0.2% along its normal", "values": {"work_of_separation_J_per_m2": 3.08, "shortest_distance_across_A": 2.97, "contact_potential_eV": -1.68}, "standard_errors": {}, "definitions": {"work_of_separation_J_per_m2": "The energy to part the interface into two relaxed slabs, with the film still strained.", "shortest_distance_across_A": "The shortest distance between an atom of the substrate and one of the film.", "contact_potential_eV": "The film's work function less the substrate's, on the bare faces that join."}, "search": ["the learned potential PET-MAD, with D3's dispersion, relaxed 32 placings, and has a work of separation of 3.12 J/m² for this one", "Ho ends, before relaxing and in one cell of its face, in Ho, Ho at 0.5 Å, Ho at 2.7 Å", "the potential has no spin, and was given Y in place of Ho"], "other_endings": [], "bonding": "shortest distance across 2.97 Å (Ho–Ta, the film's atom first); contacts within 1.17 times their covalent radii and 0.7 Å of both atoms' shortest: Ho–Ta 30.4 per nm² at 2.97–3.68 Å", "structure": {"cell_A": [[-3.804, -5.379, 0.0], [4.755, -5.379, 0.0], [0.0, 0.0, 38.4]], "symbols": "Ta Ta Ta Ta Ta Ta Ta Ta Ta Ta Ta Ta Ta Ta Ta Ta Ta Ta Ta Ta Ta Ta Ta Ta Ta Ta Ta Ta Ta Ta Ho Ho Ho Ho Ho Ho Ho Ho Ho Ho Ho Ho Ho Ho Ho Ho Ho Ho Ho Ho", "substrate_atoms": 30, "positions_from_the_learned_potential_A": [[0.0, -8.07, 7.6], [0.95, -6.72, 9.81], [-0.0, -8.07, 12.17], [0.95, -6.73, 14.52], [-0.07, -8.14, 16.79], [-0.95, -5.38, 7.6], [0.0, -4.04, 9.81], [-0.95, -5.38, 12.17], [-0.0, -4.05, 14.53], [-0.88, -5.42, 16.88], [-1.9, -2.69, 7.6], [-0.95, -1.35, 9.81], [2.85, -8.07, 12.17], [-0.95, -1.35, 14.52], [2.81, -8.09, 16.85], [1.9, -5.38, 7.6], [2.85, -4.04, 9.81], [1.9, -5.38, 12.17], [2.85, -4.03, 14.5], [1.93, -5.41, 16.82], [0.95, -2.69, 7.6], [-1.9, -6.72, 9.81], [0.95, -2.69, 12.17], [-1.9, -6.72, 14.52], [0.89, -2.63, 16.77], [0.0, -0.0, 7.6], [-2.85, -4.04, 9.81], [4.75, -5.38, 12.17], [-2.85, -4.03, 14.5], [-3.73, -5.3, 16.75], [1.4, -8.59, 30.8], [2.46, -5.31, 30.36], [-3.34, -5.46, 28.17], [2.51, -7.6, 27.7], [2.84, -5.07, 25.34], [-2.25, -4.54, 24.89], [2.85, -7.38, 22.54], [0.16, -9.51, 22.17], [-1.94, -4.29, 19.66], [3.97, -6.47, 19.37], [-0.98, -5.9, 30.8], [0.09, -2.62, 30.36], [-0.96, -8.15, 28.17], [0.14, -4.91, 27.7], [0.46, -2.38, 25.34], [0.13, -7.23, 24.89], [0.47, -4.7, 22.54], [-2.22, -6.83, 22.18], [0.6, -6.94, 19.57], [1.67, -3.76, 19.42]], "relaxed_positions_A": [[0.0, -8.07, 7.6], [0.95, -6.72, 9.81], [0.0, -8.07, 12.17], [0.94, -6.72, 14.49], [-0.03, -8.1, 16.73], [-0.95, -5.38, 7.6], [0.0, -4.04, 9.81], [-0.95, -5.38, 12.17], [-0.01, -4.03, 14.49], [-0.92, -5.41, 16.8], [-1.9, -2.69, 7.6], [-0.95, -1.35, 9.81], [2.85, -8.07, 12.17], [-0.95, -1.34, 14.49], [2.85, -8.05, 16.82], [1.9, -5.38, 7.6], [2.85, -4.04, 9.81], [1.9, -5.38, 12.17], [2.83, -4.02, 14.49], [1.88, -5.41, 16.8], [0.95, -2.69, 7.6], [-1.9, -6.72, 9.81], [0.95, -2.69, 12.17], [-1.9, -6.71, 14.49], [0.91, -2.63, 16.73], [0.0, -0.0, 7.6], [-2.85, -4.04, 9.81], [4.75, -5.38, 12.17], [-2.84, -4.03, 14.49], [-3.8, -5.31, 16.71], [1.47, -8.55, 30.59], [2.54, -5.27, 30.15], [-3.27, -5.42, 27.96], [2.59, -7.56, 27.49], [2.91, -5.03, 25.13], [-2.17, -4.5, 24.68], [2.86, -7.38, 22.41], [0.2, -9.5, 22.04], [-1.92, -4.28, 19.59], [3.98, -6.48, 19.35], [-0.9, -5.86, 30.59], [0.16, -2.58, 30.15], [-0.89, -8.11, 27.96], [0.21, -4.87, 27.49], [0.53, -2.34, 25.13], [0.2, -7.19, 24.68], [0.49, -4.68, 22.41], [-2.19, -6.82, 22.07], [0.62, -6.99, 19.55], [1.68, -3.79, 19.35]], "largest_force_eV_per_A": 0.028}, "run_times": ["structure search with the learned potential PET-MAD and D3 (50 atoms): 50 s on 16 vCPUs (Intel Xeon).", "r²SCAN+rVV10 relaxation of a slab in our DFT code, 3 runs (20 to 50 atoms): 31 to 83 s each on 16 vCPUs (AMD EPYC).", "r²SCAN+rVV10 single point of a slab in our DFT code, 3 runs (20 to 50 atoms): 28 to 192 s each on 16 vCPUs (AMD EPYC, Intel Xeon)."]}